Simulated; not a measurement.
{"formula": "Ni2RuPd", "space_group": "P4/mmm", "property": "orbital make-up of the electronic states", "method": {"name": "r²SCAN, with Löwdin's projections of the states", "program": "our DFT code", "known_error": "In our tests on 61 crystals, our DFT code and VASP agreed within 0.05 eV on a centre and 1 point on a share nine times in ten, but another choice of orbitals often changes a share by 10 to 60% of itself, and typically moves a centre by 0.1 eV, or by 0.3 for an early metal's d and 0.7 for a metal's p."}, "notes": ["Our DFT code projects the states on free atoms' orbitals, made orthogonal by Löwdin's method, and our own script averages over energy, so counts and shares are approximate.", "A shell's centre is the mean energy of the middle 80% of its filled states, over all its element's atoms, and its marks are the means around their 10% and 90% points. Its count includes its share of the bonds, so a formally empty shell has one too.", "Energies are from the Fermi level, and states are counted down to −12 eV. A shell may have gaps between its marks, so its centre is a mean and needn't be a level. Weight in a distant band can pull a mark far out, and the centre too.", "Densities of states are of both spins, and are converged to about 5%, except beside narrow peaks and in dips. Those at the Fermi level are averaged over about 0.1 eV, so beside a steep edge they take in its tail.", "The rest of the states lies in shells that aren't named, such as most elements' outer s, or in no orbital, as between the atoms. Most metals' empty p shells aren't projected on, so their neighbours' counts and shares take in part of that weight."], "structure": {"cell": {"a": 2.626, "c": 7.169}, "sites": [["Ni", "2g", 0, 0, 0.2395], ["Ru", "1c", 0.5, 0.5, 0], ["Pd", "1d", 0.5, 0.5, 0.5]], "relaxed_in": "r²SCAN", "starting_structure": "a calculated one from the Alexandria database"}, "values": {"filled_shells": {"Ni 3d": {"electrons_per_atom": 8.8, "centre_eV": -1.93, "lower_mark_eV": -4.1, "upper_mark_eV": -0.6}, "Ru 4d": {"electrons_per_atom": 7.2, "centre_eV": -3.39, "lower_mark_eV": -5.5, "upper_mark_eV": -0.7}, "Pd 4d": {"electrons_per_atom": 9.3, "centre_eV": -3.28, "lower_mark_eV": -5.3, "upper_mark_eV": -0.9}}, "states_at_the_fermi_level_per_eV_per_atom": 0.83, "mean_states_per_eV_per_atom_in_ranges_from_the_fermi_level": {"−1.5 to 0 eV": 1.71, "−0.3 to 0 eV": 0.94, "0 to 0.3 eV": 1.28, "0 to 1.5 eV": 0.84}, "shares_at_the_fermi_level_percent": {"Ni 3d": 47, "Ru 4d": 33, "Pd 4d": 12, "the rest": 7}, "states_at_the_fermi_level_per_eV_per_atom_of_its_element": {"Ni 3d": 0.78, "Ru 4d": 1.11, "Pd 4d": 0.41}}, "ground_state": {"method": "r²SCAN", "program": "our DFT code", "energy_above_hull_meV_per_atom": 109, "magnetic_order": "none"}, "notes_on_the_results": {"notes": ["Within 1.5 eV of the Fermi level the density of states, per eV and atom and averaged over about 0.1 eV, is highest (2.15) at −1.25 eV. Within 1.5 eV of the Fermi level it is lowest (0.29) at the upper end of that range."]}, "run_times": {"this_property": ["Our DFT code, r²SCAN single point with density of states (4 atoms, 845 k-points, 5,625-point k-mesh for the density of states): 30 s on 4 vCPUs (Intel Xeon)."]}}